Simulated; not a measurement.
{"formula": "FeNiPt", "space_group": "C2", "property": "orbital make-up of the electronic states", "method": {"name": "r²SCAN, with Löwdin's projections of the states", "program": "our DFT code", "known_error": "In our tests on 61 crystals, our DFT code and VASP agreed within 0.05 eV on a centre and 1 point on a share nine times in ten, but another choice of orbitals often changes a share by 10 to 60% of itself, and typically moves a centre by 0.1 eV, or by 0.3 for an early metal's d and 0.7 for a metal's p."}, "notes": ["Our DFT code projects the states on free atoms' orbitals, made orthogonal by Löwdin's method, and our own script averages over energy, so counts and shares are approximate.", "A shell's centre is the mean energy of the middle 80% of its filled states, over all its element's atoms, and its marks are the means around their 10% and 90% points. Its count includes its share of the bonds, so a formally empty shell has one too.", "Energies are from the Fermi level, and states are counted down to −12 eV. A shell may have gaps between its marks, so its centre is a mean and needn't be a level. Weight in a distant band can pull a mark far out, and the centre too.", "Densities of states are of both spins, and are converged to about 5%, except beside narrow peaks and in dips. Those at the Fermi level are averaged over about 0.1 eV, so beside a steep edge they take in its tail.", "The rest of the states lies in shells that aren't named, such as most elements' outer s, or in no orbital, as between the atoms. Most metals' empty p shells aren't projected on, so their neighbours' counts and shares take in part of that weight.", "These states are calculated without spin–orbit coupling, which would split Pt 5d.", "The remaining notes are on the crystal's structure and ground state.", "r²SCAN puts the magnetic metals Cr, Fe and Co too low in energy beside many of their compounds, so one that has been made can seem unstable, most of all where that element is among its competing phases.", "r²SCAN can give a metal moments that are too large, or that the real one lacks, and can choose the wrong order."], "structure": {"cell": {"a": 4.554, "b": 7.839, "c": 4.605, "beta": 110.73}, "sites": [["Fe", "2a", 0, 0, 0], ["Fe", "2b", 0, 0.1878, 0.5], ["Ni", "2a", 0, 0.3322, 0], ["Ni", "2b", 0, 0.5105, 0.5], ["Pt", "2a", 0, 0.662, 0], ["Pt", "2b", 0, 0.8528, 0.5]], "relaxed_in": "r²SCAN", "starting_structure": "a calculated one from the Alexandria database"}, "values": {"filled_shells": {"Fe 3d": {"electrons_per_atom": 6.5, "centre_eV": -3.46, "lower_mark_eV": -5.6, "upper_mark_eV": -1.0}, "Ni 3d": {"electrons_per_atom": 8.8, "centre_eV": -1.98, "lower_mark_eV": -4.2, "upper_mark_eV": -0.7}, "Pt 5d": {"electrons_per_atom": 9.1, "centre_eV": -3.91, "lower_mark_eV": -6.0, "upper_mark_eV": -1.2}}, "states_at_the_fermi_level_per_eV_per_atom": 0.62, "mean_states_per_eV_per_atom_in_ranges_from_the_fermi_level": {"−1.5 to 0 eV": 1.35, "−0.3 to 0 eV": 0.68, "0 to 0.3 eV": 0.58, "0 to 1.5 eV": 0.83}, "shares_at_the_fermi_level_percent": {"Ni 3d": 39, "Fe 3d": 27, "Pt 5d": 17, "the rest": 16}, "states_at_the_fermi_level_per_eV_per_atom_of_its_element": {"Fe 3d": 0.51, "Ni 3d": 0.73, "Pt 5d": 0.31}}, "ground_state": {"method": "r²SCAN", "program": "our DFT code", "energy_above_hull_meV_per_atom": 53, "magnetic_order": "ferromagnetic"}, "notes_on_the_results": {"notes": ["Within 1.5 eV of the Fermi level the density of states, per eV and atom and averaged over about 0.1 eV, is highest (2.12) at −1.15 eV. Within 1.5 eV of the Fermi level it is lowest (0.55) at +0.30 eV."]}, "run_times": {"this_property": ["Our DFT code, r²SCAN single point with density of states (6 atoms, 800 k-points, 4,860-point k-mesh for the density of states, spin-polarised): 2.5 min on 16 vCPUs (Intel Xeon)."]}}